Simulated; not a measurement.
{"formula": "Cu2CdGeTe2S2", "space_group": "C2", "property": "piezoelectric response", "method": {"name": "r²SCAN, from the Berry phases and stresses of strained cells, the Born charges and the vibrations at Γ, at 0 K", "program": "dft", "known_error": "In our tests of r²SCAN on three crystals like wurtzite, d₃₃ was 2 to 20% from the measured one, and a soft crystal's coefficients, or those whose electrons' and atoms' parts largely cancel, can be much further off."}, "notes": ["The coefficients are the independent ones of one domain, in Voigt's notation, with x along a and y in the plane of a and b. e is for a held strain, and d for a free crystal.", "The values leave out spin–orbit coupling.", "The remaining notes are on the crystal's structure and ground state.", "r²SCAN puts Cu's and Ag's filled d levels too high, so such a compound's gap is typically 0.6 to 1.1 eV too narrow, and can close."], "caution": "Some of these results are doubtful; see the notes after them.", "values": {"largest_longitudinal_e_C_per_m2": 0.07, "largest_longitudinal_d_pC_per_N": 1.6, "largest_shear_d_pC_per_N": 3.6, "size_of_hydrostatic_d_pC_per_N": 0.3, "largest_longitudinal_g_mV_m_per_N": 12.3, "largest_thickness_coupling_k2_percent": 0.0, "largest_shear_thickness_coupling_k2_percent": 0.2, "largest_clamped_film_e31f_C_per_m2": 0.12, "largest_harvesting_figure_GPa": 0.1, "e_C_per_m2": {"e14": 0.04, "e16": 0.04, "e21": 0.05, "e22": 0.07, "e23": -0.06, "e25": 0.03, "e34": -0.06, "e36": -0.05}, "d_pC_per_N": {"d14": 1.0, "d16": 1.1, "d21": 0.7, "d22": 1.6, "d23": -2.0, "d25": 2.1, "d34": -1.7, "d36": -1.3}, "elastic_constants_GPa": {"C11": 94.1, "C12": 52.0, "C13": 39.4, "C22": 85.3, "C23": 52.7, "C33": 94.3, "C44": 34.5, "C55": 22.9, "C66": 36.9, "C15": -10.5, "C25": 1.6, "C35": 7.7, "C46": 0.4}}, "structure": {"cell": {"a": 12.505, "b": 5.831, "c": 5.839, "beta": 116.08}, "sites": [["Cu", "4c", 0.2502, 0, 0.3031], ["Cd", "2a", 0, 0.479, 0], ["Ge", "2b", 0, 0.0397, 0.5], ["Te", "4c", 0.142, 0.7794, 0.8721], ["S", "4c", 0.1306, 0.2427, 0.3984]], "relaxed_in": "r²SCAN", "starting_structure": "a calculated one from the Open Quantum Materials Database"}, "ground_state": {"method": "r²SCAN", "program": "dft", "energy_above_hull_meV_per_atom": 41, "magnetic_order": "none"}, "notes_on_the_results": {"notes": ["The longitudinal e is largest in size along (x, y, z) = (0.52, 0.85, 0.03), at +0.07 C/m². Of that, −0.36 comes from the electrons with the atoms held, and +0.43 from the atoms' shifts.", "A plate's most nearly longitudinal thickness vibration has a coupling k² of under 0.1%, however the plate is cut. A shear thickness vibration's k² is up to 0.2%, with the normal along (x, y, z) = (−0.75, 0.54, 0.38). Its motion is along (x, y, z) = (0.15, −0.36, 0.92), with an e of 0.07 C/m² in size and a stiffness at zero field of 21.8 GPa. The static permittivity along that normal is 14.0.", "In a film that its substrate holds in the plane, the transverse coefficient e₃₁,f, which is the charge on its faces for a stretch in the plane, is up to 0.12 C/m² in size, with the film's normal along (x, y, z) = (−0.27, 0.47, 0.84). With that normal, e₃₁,f is +0.12 C/m² for a stretch along (x, y, z) = (−0.46, 0.70, −0.54), against 0.00 for one across that. Of the +0.12, −0.42 comes from the electrons with the atoms held, and +0.54 from the atoms' shifts. The harvesting figure e₃₁,f²/ε is up to 0.1 GPa, with the normal along (x, y, z) = (−0.29, 0.46, 0.84), where the film's relative permittivity is 13.6.", "In size, the largest longitudinal d is 1.6 pC/N, along b. The largest voltage coefficient g of a plate with electrodes on its faces, which is d over the free crystal's permittivity, both along its normal, is 12.3 mV m/N, along b. The largest shear coefficient of any cut is 3.6 pC/N in size, with the field along (x, y, z) = (−0.39, 0.79, 0.47), and the shear in a plane that contains the field. The hydrostatic coefficient, which is the polarisation that an equal pressure on all sides gives, is 0.3 pC/N in size. For a field along the polar axis, in whichever sense gives the larger result, the least of the three principal strain coefficients is −1.6 pC/N.", "No total e here reaches 0.1 C/m², and two programs' values can differ by 0.02 C/m², so e and the figures that follow from it are rough."]}, "run_times": {"this_property": ["r²SCAN DFPT Γ-point phonons, permittivity and Born charges with their ground state (8 atoms, 200 k-points, further k-points of its own for the field's response): 2.8 min on 16 vCPUs (AMD EPYC).", "r²SCAN single point with Berry-phase polarisation, 9 runs (8 atoms, 8×8×8 k-mesh): 48 to 80 s each on 16 vCPUs (AMD EPYC), summing to 8.8 min.", "Together these used 3.1 vCPU-hours."]}}